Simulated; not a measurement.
{"formula": "Rb3NpS4", "space_group": "P2/c", "property": "Bader charges", "method": {"name": "r²SCAN+rVV10, with Bader's analysis of the density", "program": "our DFT code", "known_error": "In our tests on over 100 crystals, our DFT code's and VASP's mean charges of an element differed by 0.01 e in the median, and by about 0.3 e at most, in perchlorates, where our DFT code's match a calculation with all the electrons."}, "notes": ["Sites are numbered by element in the order of the structure's list, and are given only where an element's atoms differ by 0.05 e or more.", "A Bader charge is not an oxidation state: in a salt it's usually smaller, and in an alloy it also counts how the atoms share the space.", "Our own script averages the atoms' charges, and gives any maximum of the density on a bond between two like atoms of a non-metal or metalloid to those atoms.", "The values leave out spin–orbit coupling.", "The remaining notes are on the crystal's structure and ground state.", "A partly filled 5f shell has several states in r²SCAN, and a calculation can end in one that is up to 0.1 eV per atom above the lowest, with another gap and another ranking of the magnetic orders.", "The ground state's moments on neptunium are the spins alone, without the orbital moments that spin–orbit coupling brings. The real moments on neptunium, and their order, may be quite different, or they may vanish.", "r²SCAN puts the filled 5f levels of neptunium too high and the empty ones too low, so the real gap may be much wider than r²SCAN's.", "r²SCAN+rVV10 can choose the wrong magnetic order, or give one to a crystal that really has none."], "caution": "The crystal's structure or ground state is in some doubt; see the notes after the results.", "values": {"mean_charges_e": {"Rb": 0.8, "Np": 2.03, "S": -1.11}, "charges_of_unlike_sites_e": {"S1": -1.15, "S2": -1.07}, "mean_basin_volumes_Å3": {"Rb": 29.0, "Np": 18.7, "S": 35.0}}, "structure": {"cell": {"a": 8.036, "b": 9.012, "c": 7.219, "beta": 109.18}, "sites": [["Rb", "2e", 0, 0.1071, 0.25], ["Rb", "2e", 0, 0.6128, 0.25], ["Rb", "2f", 0.5, 0.3902, 0.25], ["Np", "2f", 0.5, 0.8858, 0.25], ["S", "4g", 0.2864, 0.3119, 0.5524], ["S", "4g", 0.3186, 0.0985, 0.0023]], "relaxed_in": "r²SCAN+rVV10", "starting_structure": "a calculated one from the Alexandria database"}, "ground_state": {"method": "r²SCAN+rVV10", "program": "our DFT code", "energy_above_hull_meV_per_atom": 44, "magnetic_order": "antiferromagnetic", "kind_of_order_is_decided_in_this_method": false}, "notes_on_the_results": {"notes": ["The remaining notes are on the crystal's structure and ground state.", "The magnetic order is undecided, since the lowest states are too close to rank with confidence.", "The ground state's band edges weren't searched for again with spin–orbit coupling, so its gap with that may be too wide."]}, "run_times": {"this_property": ["Our DFT code, r²SCAN+rVV10 single point with Bader charges (32 atoms, 40 k-points, spin-polarised): 2.7 min on 16 vCPUs (Intel Xeon)."]}}